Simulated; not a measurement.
{"formula": "Y2ScN3", "space_group": "P-3m1", "property": "point defect", "of": {"defect": "interstitial H"}, "method": {"name": "DD-RSH-CAM supercell at one k-point, with the atoms held where r²SCAN left them after a search in PBEsol, and corrected for its size", "program": "VASP 6.6.1, with our DFT code for the band gap and the permittivities, and pydefect 0.10.1 for the correction", "known_error": "Hydrogen's levels were 0.13 eV from measured ones on average in eight semiconductors."}, "notes": ["Charges from +1 to −1 were calculated, in a supercell of 54 atoms whose images lie 10.1 Å apart. There, at one mean-value k-point, away from Γ, VASP relaxed twelve defect structures with PBEsol, and then, with r²SCAN, the best at each charge that the defect held. A relaxation stops, often at its first step in the second functional, once it is predicted to gain under 4 meV more in the first or 8 meV in the second, and that gain is counted. One that runs out of steps may have up to 50 meV left. The size correction (after Kumagai and Oba) uses a static permittivity of 67 to 70 by axis.", "Only its likeliest places were calculated, so a lower one may have been missed. Only the nearest neighbours are listed, so longer bonds may be left out.", "A shallow level's depth isn't the hybrid's own, since the model takes its mass and permittivity from the study in r²SCAN."], "caution": "Some of these results are doubtful; see the notes after them.", "structure": {"cell": {"a": 3.373, "c": 8.256}, "sites": [["Y", "2d", "1/3", "2/3", 0.3266], ["Sc", "1a", 0, 0, 0], ["N", "1b", 0, 0, 0.5], ["N", "2d", "1/3", "2/3", 0.8458]], "relaxed_in": "r²SCAN", "starting_structure": "a calculated one from the Open Quantum Materials Database"}, "values": {"host_band_gap_eV": 0.99, "stable_charges": [1, 0], "transition_levels": [{"charges": "+1/0", "above_valence_band_eV": 0.99, "below_conduction_band_eV": 0.0, "kind": "shallow donor"}]}, "ground_state": {"method": "r²SCAN", "program": "our DFT code", "energy_above_hull_meV_per_atom": 51, "magnetic_order": "none"}, "notes_on_the_results": {"notes": ["VASP then ran DD-RSH-CAM on two of the defect's structures and on the perfect cell, with the atoms held. Those are the states that were stable in r²SCAN or might become so, and the hybrid hasn't tested any other charge. The valence-band top is the perfect cell's highest level, moved by r²SCAN's step from its k-point to the true top, and the gap of 1.0 eV is DD-RSH-CAM's by our DFT code. DD-RSH-CAM's share of exact exchange falls from 100% at short range to 10% at long range, which is the inverse of the crystal's electronic permittivity, and is half way between at 0.3 Å.", "As the Fermi level rises through the gap, the defect's charge goes from +1 to 0. (+1/0) is shallow: no deeper state of its electron was found, and a hydrogen-like model with a calculated band mass of 0.24 free-electron masses binds it by under 0.01 eV. No negative state was found to be stable in the gap.", "Counting from the valence-band top, the study from r²SCAN's energies, in HSE06's gap of 1.0 eV, has (+1/0) shallow, under 0.01 eV from the conduction-band bottom by a hydrogen-like model.", "At a charge of +1, it has 1 N at 1.02 Å.", "In DD-RSH-CAM some of the charge is in a band at a charge of 0, so that state is left out.", "These further numbers aren't settled. A state at a charge of 0 isn't counted, since some of the charge is in a band. If it is counted, then by DD-RSH-CAM's own states, at +1 and 0, (+1/0) lies 1.03 eV inside the conduction band. The energy of so spread an electron depends on the cell. At its one k-point, the perfect crystal's lowest empty level lies 1.36 eV above the conduction-band bottom, and the electron gains up to 0.21 eV by exchange with itself.", "The remaining notes are on the crystal's structure and ground state.", "In r²SCAN, a gap as narrow as this crystal's is often half the real one, or less."]}, "run_times": {"this_property": ["Our DFT code, r²SCAN DFPT permittivity and Born charges with their ground state (6 atoms, 243 k-points, 1,125-point k-mesh for the density and further k-points of its own for the field's response): 1.8 min on 4 vCPUs (AMD EPYC).", "Our DFT code, RPA@r²SCAN dielectric matrix at one q-point with its ground state (6 atoms, 9 k-points, 730 empty bands, 150 eV screening cutoff): 7 s on 4 vCPUs (AMD EPYC).", "Our DFT code, DD-RSH-CAM single point (6 atoms, 243 k-points): 25 s on 16 vCPUs (AMD EPYC).", "Our DFT code, DD-RSH-CAM's screened stand-in single point with band energies (6 atoms, 243 k-points, bands at 1 k-point): 35 s on 16 vCPUs (AMD EPYC).", "Our DFT code, r²SCAN single point (6 atoms, 144 k-points): 4 s on 4 vCPUs (Intel Xeon 6975P-C).", "Our DFT code, HSE06 single point with band energies (6 atoms, 243 k-points, bands at 1 k-point): 21 s on 16 vCPUs (AMD EPYC).", "Our DFT code, r²SCAN single point with band energies (6 atoms, 243 k-points, bands at 4 k-points): 7 s on 4 vCPUs (Intel Xeon Platinum 8488C).", "Our DFT code, r²SCAN DFPT Γ-point phonons, permittivity and Born charges with their ground state (6 atoms, 243 k-points, 1,125-point k-mesh for the density and further k-points of its own for the field's response): 87 s on 4 vCPUs (AMD EPYC 9R45).", "pydefect, finite-size charge corrections, 13 runs: 1 to 3 s each on 4 vCPUs (AMD EPYC), summing to 24 s.", "Its runs, timed or not, include those on the perfect crystal, and the semilocal search for the defect's structures."]}}